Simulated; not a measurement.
{"formula": "C14H14Cl2CuN2O2", "space_group": "P-1", "property": "electric field gradients and quadrupole couplings", "method": {"name": "r²SCAN+rVV10", "program": "dft", "known_error": "In our tests on 74 crystals, none a known magnet or with a U, 83 quadrupole couplings lay typically 10% from the measured ones, but small ones can be far off, and in four salts with nearly degenerate d orbitals Fe's Mössbauer splittings were mostly 1.6 to 3 times too large."}, "notes": ["The gradients are for atoms at rest. Vzz is the tensor's principal value of largest size. A coupling is the size of eQVzz/h, for the isotope's tabulated quadrupole moment Q (Stone, IAEA, INDC(NDS)-0833, 2021). A site's number counts its element's sites in the structure's order.", "The gradients are those of the magnetic state, whose order, uneven filling of the orbitals or slight distortion can give a site a gradient or an asymmetry that the structure's symmetry forbids. Where it makes a site's atoms differ, the largest is given. An NQR line leaves out the hyperfine field of that order, which would split it.", "Our tests had no ²H, and no ¹⁴N in a molecule. Where water or a CH₃, NH₃ or NH₄ group turns, a measured coupling is an average, and can be far smaller.", "The remaining notes are on the crystal's structure and ground state.", "r²SCAN binds monovalent Cu in oxides too weakly against divalent Cu and the metal, by about 0.1 eV for each Cu atom in our test against measurement. So it makes Cu₂O unstable against CuO and Cu, though the real one is stable. r²SCAN binds monovalent Cu in halides too weakly against divalent Cu and the metal, by 0.3 to 0.5 eV for each Cu atom in our tests against measurement. So it makes the real CuCl, CuBr and CuI unstable, and halides with less Cu too stable.", "Without a U, the gap in r²SCAN+rVV10 of a compound with moments on an open d shell can be several times too narrow.", "r²SCAN+rVV10 can choose the wrong magnetic order, or give one to a crystal that really has none."], "caution": "Some of these results are doubtful; see the notes after them.", "structure": {"cell": {"a": 7.315, "b": 7.236, "c": 7.883, "alpha": 99.33, "beta": 108.28, "gamma": 109.48}, "sites": [["N", "2i", 0.1875, 0.1472, 0.8888], ["H", "2i", 0.1746, 0.6344, 0.4545], ["H", "2i", 0.1601, 0.3322, 0.5213], ["H", "2i", 0.1761, 0.8319, 0.6166], ["H", "2i", 0.3033, 0.6687, 0.0512], ["H", "2i", 0.3993, 0.8754, 0.5544], ["H", "2i", 0.4512, 0.1507, 0.0869], ["H", "2i", 0.4514, 0.5719, 0.337], ["Cu", "1a", 0, 0, 0], ["C", "2i", 0.1045, 0.1973, 0.7341], ["C", "2i", 0.1293, 0.8666, 0.3414], ["C", "2i", 0.228, 0.8014, 0.5033], ["C", "2i", 0.2302, 0.2979, 0.6486], ["C", "2i", 0.394, 0.1946, 0.9619], ["C", "2i", 0.4455, 0.3474, 0.7248], ["C", "2i", 0.4706, 0.7049, 0.1161], ["O", "2i", 0.2328, 0.9687, 0.2677], ["Cl", "2i", 0.0299, 0.3122, 0.1711]], "relaxed_in": "r²SCAN+rVV10", "starting_structure": "a measured one from the Crystallography Open Database"}, "values": {"sites": {"N": {"Vzz_1e21_V_per_m2": -6.29, "asymmetry": 0.2, "isotope": "14N", "quadrupole_coupling_size_MHz": 3.11, "highest_NQR_line_MHz": 2.49}, "H1": {"Vzz_1e21_V_per_m2": 2.69, "asymmetry": 0.03, "isotope": "2H", "quadrupole_coupling_size_MHz": 0.186, "highest_NQR_line_MHz": 0.141}, "H2": {"Vzz_1e21_V_per_m2": 2.71, "asymmetry": 0.06, "isotope": "2H", "quadrupole_coupling_size_MHz": 0.187, "highest_NQR_line_MHz": 0.144}, "H3": {"Vzz_1e21_V_per_m2": 2.69, "asymmetry": 0.05, "isotope": "2H", "quadrupole_coupling_size_MHz": 0.186, "highest_NQR_line_MHz": 0.141}, "H4": {"Vzz_1e21_V_per_m2": 2.68, "asymmetry": 0.04, "isotope": "2H", "quadrupole_coupling_size_MHz": 0.185, "highest_NQR_line_MHz": 0.141}, "H5": {"Vzz_1e21_V_per_m2": 2.72, "asymmetry": 0.04, "isotope": "2H", "quadrupole_coupling_size_MHz": 0.188, "highest_NQR_line_MHz": 0.143}, "H6": {"Vzz_1e21_V_per_m2": 2.77, "asymmetry": 0.07, "isotope": "2H", "quadrupole_coupling_size_MHz": 0.192, "highest_NQR_line_MHz": 0.147}, "H7": {"Vzz_1e21_V_per_m2": 2.81, "asymmetry": 0.04, "isotope": "2H", "quadrupole_coupling_size_MHz": 0.194, "highest_NQR_line_MHz": 0.147}, "Cu": {"Vzz_1e21_V_per_m2": -13.6, "asymmetry": 0.18, "Vzz_axis": "at 87° to its shortest bond (to N)", "isotope": "63Cu", "quadrupole_coupling_size_MHz": 72.5, "highest_NQR_line_MHz": 36.4}, "C1": {"Vzz_1e21_V_per_m2": -2.24, "asymmetry": 0.87}, "C2": {"Vzz_1e21_V_per_m2": 5.1, "asymmetry": 0.26}, "C3": {"Vzz_1e21_V_per_m2": 0.94, "asymmetry": 0.86}, "C4": {"Vzz_1e21_V_per_m2": 3.63, "asymmetry": 0.17}, "C5": {"Vzz_1e21_V_per_m2": 2.96, "asymmetry": 0.9}, "C6": {"Vzz_1e21_V_per_m2": 4.02, "asymmetry": 0.05}, "C7": {"Vzz_1e21_V_per_m2": 3.86, "asymmetry": 0.21}, "O": {"Vzz_1e21_V_per_m2": -17.0, "asymmetry": 0.25, "isotope": "17O", "quadrupole_coupling_size_MHz": 10.5, "highest_NQR_line_MHz": 3.12}, "Cl": {"Vzz_1e21_V_per_m2": 11.5, "asymmetry": 0.13, "isotope": "35Cl", "quadrupole_coupling_size_MHz": 22.8, "highest_NQR_line_MHz": 11.4}}}, "ground_state": {"method": "r²SCAN+rVV10", "program": "dft", "energy_above_hull_meV_per_atom": 233, "magnetic_order": "ferromagnetic", "kind_of_order_is_decided_in_this_method": false}, "notes_on_the_results": {"notes": ["By Löwdin's projections, Cu's d orbitals hold 9.36 electrons, and dxy + dx²−y² − (dxz + dyz)/2 − dz² is −0.55, with z along the axis of Vzz. These counts move charge from anions to cations, so they compare only between sites with like neighbours, and to about 0.03 electron. A positive imbalance makes Vzz more positive, but uneven p orbitals, which aren't counted, often outweigh it.", "Where the asymmetry is near 1, Vzz's sign and axis say little.", "The remaining notes are on the crystal's structure and ground state.", "Its volume ends 6% smaller than in the measured structure from which it began. The calculation leaves out thermal and zero-point expansion.", "The magnetic order is undecided, since the lowest states are too close to rank with confidence. The spins lie 7.2 Å or more apart and hardly couple, so they would be paramagnetic at all but the lowest temperatures."]}, "run_times": {"this_property": ["r²SCAN+rVV10 single point with electric field gradients (35 atoms, 150 k-points, spin-polarised): 62 s on 16 vCPUs (AMD EPYC).", "r²SCAN+rVV10 single point (35 atoms, 150 k-points, spin-polarised): 68 s on 16 vCPUs (AMD EPYC).", "Together these used 35 vCPU-minutes."]}}